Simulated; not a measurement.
{"formula": "La2PtSn2", "space_group": "C2/m", "property": "band gap", "method": {"name": "HSE06, without phonons or spin–orbit coupling", "program": "dft", "known_error": "In our tests HSE06 closed several narrow gaps, of up to 0.3 eV, and an optical one of 0.75 eV. A zero can also be false where the real crystal has a lower symmetry."}, "values": {"band_gap_eV": 0.0, "band_gap_with_spin_orbit_eV": null}, "structure": {"cell": {"a": 11.441, "b": 4.705, "c": 11.573, "beta": 117.97}, "sites": [["La", "4i", 0.0073, 0, 0.3326], ["La", "4i", 0.191, 0, 0.1256], ["Pt", "4i", 0.2714, 0, 0.6685], ["Sn", "4i", 0.3457, 0, 0.4513], ["Sn", "4i", 0.4785, 0, 0.1169]], "relaxed_in": "r²SCAN", "starting_structure": "a calculated one from the Alexandria database"}, "ground_state": {"method": "r²SCAN", "program": "dft", "energy_above_hull_meV_per_atom": 16, "band_gap_eV": 0.0, "band_gap_with_spin_orbit_eV": 0.0, "magnetic_order": "none"}, "notes_on_the_results": {"notes": ["HSE06 with spin–orbit coupling wasn't run, since so plain a metal would have no gap with it either."]}, "run_times": {"this_property": ["HSE06 single point with band energies (10 atoms, 64 k-points, bands at 11 k-points): 35 s on 16 vCPUs (AMD EPYC)."]}}